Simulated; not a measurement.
{"formula": "Ba2IrO6", "space_group": "Fm-3m", "property": "magnetic moments under pressure", "method": {"name": "r²SCAN, from cells of slightly less and more volume with the shape and atoms relaxed, at 0 K", "program": "dft", "known_error": "In our tests of r²SCAN on three strongly magnetic metals, the net moment's fall with pressure was within 12% of the measured one in two of them, but three times too small in YFe₂, and in 29 crystals whose d ln m/d ln V was 1 or more, another meta-GGA found no magnetic order in half, and typically differed by a factor of two in the rest."}, "notes": ["The values leave out spin–orbit coupling.", "The remaining notes are on the crystal's structure and ground state.", "Without a U, r²SCAN can turn an insulating oxide or halide with moments into a metal.", "The magnetic orders were compared without spin–orbit coupling, which is strong on Ir, and can change which is lowest.", "r²SCAN can give a metal moments that are too large, or that the real one lacks, and can choose the wrong order."], "values": {"log_moment_slope_with_log_volume": 1.39, "hydrostatic_bulk_modulus_GPa": 63.8}, "structure": {"cell": {"a": 8.176}, "sites": [["Ba", "8c", 0.25, 0.25, 0.25], ["Ir", "4a", 0, 0, 0], ["O", "24e", 0.2281, 0, 0]], "relaxed_in": "r²SCAN", "starting_structure": "a calculated one, made by putting other elements into a structure from the Materials Project or the Crystallography Open Database and relaxing it with the learned potential PET-OMat"}, "ground_state": {"method": "r²SCAN", "program": "dft", "energy_above_hull_meV_per_atom": 93, "magnetic_order": "ferromagnetic"}, "notes_on_the_results": {"notes": ["With 2% less and more volume (steps of 0.02 in ln V), and the shape and atoms relaxed, in the same magnetic order, the pressure changes by +1.34 and −1.21 GPa, which is a bulk modulus of 63.8 GPa.", "The integral of the spin density's size, which is 0.09 μB per atom, changes by −2.38% when squeezed and by +3.19% when stretched, so d ln m/d ln V is 1.39. The net moment changes by −0.019 and +0.025 μB per formula unit.", "The remaining notes are on the crystal's structure and ground state.", "Another structure of this formula, one from Alexandria in space group P6_3mc, lies 20 meV per atom below the crystal."]}, "run_times": {"this_property": ["r²SCAN relaxation in a fixed cell, 3 runs (9 atoms, 9×9×9 k-mesh, spin-polarised): from 7 s (1 step) to 12 s (3 steps) on 16 vCPUs (AMD EPYC), summing to 30 s."]}}